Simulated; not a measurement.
{"formula": "Y2Ti2O7", "space_group": "Fd-3m", "property": "surface energy and band edges", "of": {"face": "(3 3 1)", "terminations": ["O, with Y3TiO4 at 0.29 Å beneath it as cut", "O, with 2 O at 0.16 Å beneath it as cut"]}, "method": {"name": "r²SCAN on a slab", "program": "dft"}, "notes": ["The cut parts a slightly buckled plane of atoms, and a face that ends in the whole plane can have very different values.", "The cut breaks 12.6 Y–O (2.19 to 2.48 Å) and 8.1 Ti–O (1.96 Å) bonds per nm², for the two new faces together.", "The slab's two sides differ, so its energy and stress are their means, and any pair of numbers is in the order of the terminations.", "The slab is bare and stoichiometric. A learned potential (PET-OMat) chose its cut.", "The remaining notes are on the crystal's structure and ground state.", "A real form can lie above another if it is made at high pressure or temperature. DFT can also misrank two forms, as r²SCAN puts rutile above anatase, and hcp Co above bcc.", "In a wide-gap oxide of Ti, V, Nb, Ta, Mo or W, the gap in r²SCAN is typically 0 to 15% below the measured edge of absorption, by our tests."], "caution": "Some of these results are doubtful; see the notes after them.", "structure": {"origin_choice": 2, "cell": {"a": 10.095}, "sites": [["Y", "16c", 0, 0, 0], ["Ti", "16d", 0.5, 0.5, 0.5], ["O", "8a", 0.125, 0.125, 0.125], ["O", "48f", 0.4204, 0.125, 0.125]], "relaxed_in": "r²SCAN", "starting_structure": "a measured one from the Crystallography Open Database", "slab": {"atoms": 176, "thickness_A": 18.5, "surface_cell": {"a": 7.14, "b": 15.96, "gamma": 77.1}}}, "values": {"mean_surface_energy_J_per_m2": null, "ionisation_energy_eV": null, "electron_affinity_eV": null}, "ground_state": {"method": "r²SCAN", "program": "dft", "energy_above_hull_meV_per_atom": 9, "magnetic_order": "none"}, "notes_on_the_results": {"notes": ["As cut, the slab has an electric field inside, from a polar cut or from charge that passes between its sides, and it wasn't relaxed. Another termination of this face needn't have one. Such a field tilts a slab's levels, and makes its energy depend on its thickness. So its figures are unreliable, and none is given as a value.", "The remaining notes are on the crystal's structure and ground state.", "The crystal lies 9 meV per atom above another structure of this formula, one built by analogy with a form of Nd₂Ti₂O₇, in space group P2_1."], "on_the_method": {"known_error": "None applies, since it gives no value."}}, "run_times": {"this_property": ["The learned potential PET-OMat, first guess at the structure, which DFT may not use (22 atoms): 8 s on 4 vCPUs (Intel Xeon).", "The learned potential PET-OMat, screening and relaxations of candidate slabs, 6 runs: from 1.9 min (at most 128 atoms, 1 face) to 11 min (at most 200 atoms, 1 face) on 16 vCPUs (AMD EPYC), summing to 28 min.", "r²SCAN single point, 16 runs: from 14 s (22 atoms, 99 k-points) to 20 min (110 atoms, 48 k-points, cell with vacuum) on 16 vCPUs (AMD EPYC), summing to 71 min.", "r²SCAN single point, 6 runs: from 8 s (22 atoms, 45 k-points) to 86 s (66 atoms, 4 k-points, cell with vacuum) on 4 vCPUs (AMD EPYC), summing to 3.5 min.", "r²SCAN single point, 3 runs (cell with vacuum): from 15 min (132 atoms, 40 k-points) to 64 min (176 atoms, 32 k-points) on 32 vCPUs (AMD EPYC), summing to 2.0 h.", "r²SCAN relaxation in a fixed cell, 4 runs (cell with vacuum): from 4.1 min (66 atoms, 9 k-points, 9 steps) to 27 min (110 atoms, 6 k-points, 13 steps) on 16 vCPUs (AMD EPYC), summing to 49 min.", "r²SCAN single point with band energies, 2 runs (cell with vacuum): 4.2 min (88 atoms, 9 k-points, bands at 16 k-points) and 8.5 min (110 atoms, 6 k-points, bands at 14 k-points) on 16 vCPUs (AMD EPYC).", "r²SCAN single point with band energies (22 atoms, 3×3×3 k-mesh, bands at 1 k-point): 6 s on 4 vCPUs (AMD EPYC).", "HSE06 single point with band energies (22 atoms, 3×3×3 k-mesh, bands at 3 k-points): 31 s on 16 vCPUs (AMD EPYC).", "HSE06 single point, 2 runs (66 atoms, 4 k-points, cell with vacuum): 13 to 24 min each on 16 vCPUs (AMD EPYC).", "Together these used 117 vCPU-hours.", "These runs were for 7 cuts of its faces together."]}}